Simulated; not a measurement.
{"series": "Ru on Si's site in 4H-SiC, at each charge, as a scatterer of heat", "what_changes": "the charge", "about": "These values are gathered from the members' own records, and the series may have further members that aren't given here. A pair of members is compared in the methods that have both. The methods disagree on it if two put it in opposite orders, each by more than any stated margin, and it's otherwise too close to tell if one is within that margin. Signs are counted likewise. A percentage is null where the mean size is within the margin. Agreement between methods doesn't show that they're right.", "quantities": [{"quantity": "the thermal resistivity that 1e20 defects per cm³ add at 300 K, in m K/kW", "methods_and_checks": ["Each value is from VASP's force constants in that method, our T-matrix for one defect, and phono3py's Boltzmann equation, with our own sum over the three lowest branches. HSE06 and PBEsol take part of their force constants from r²SCAN, so the three aren't independent. Scattering by free carriers is left out, and for dopants that give them the measured added resistivity is typically four times r²SCAN's. For other impurities r²SCAN's is typically off by a factor of 1.6, either way. Both missed our pass mark of 1.5. Defects nearly always lower the conductivity, so the tally of signs says little here."], "members": [{"member": "a charge of +1", "note": "It's rough in every method, for a reason that its own record gives. It's at 2b (0.3333, 0.6667, 0.25).", "r²SCAN": 4.03, "HSE06": 3.92, "PBEsol": 4.4}, {"member": "a charge of 0", "note": "It's at 2b (0.3333, 0.6667, 0.25).", "r²SCAN": 3.67, "HSE06": 3.59, "PBEsol": 4.0}], "agreement": {"all methods": {"on_each_member's_sign": {"agree": 2, "disagree": 0}, "on_each_pair's_order": {"agree": 1, "disagree": 0}}, "HSE06 against r²SCAN": {"on_each_member's_sign": {"agree": 2, "disagree": 0}, "on_each_pair's_order": {"agree": 1, "disagree": 0}, "mean_difference": -0.095, "mean_absolute_difference_as_percent_of_the_mean_size": 2.5, "mean_absolute_difference_in_changes_between_members_as_percent_of_their_mean_size": 8.3}, "PBEsol against r²SCAN": {"on_each_member's_sign": {"agree": 2, "disagree": 0}, "on_each_pair's_order": {"agree": 1, "disagree": 0}, "mean_difference": 0.35, "mean_absolute_difference_as_percent_of_the_mean_size": 9.1, "mean_absolute_difference_in_changes_between_members_as_percent_of_their_mean_size": 11.1}}}, {"quantity": "the fall in the conductivity, as a mean over directions, at 300 K with 1e20 defects per cm³, in per cent", "methods_and_checks": ["Each value is from VASP's force constants in that method, our T-matrix for one defect, and phono3py's Boltzmann equation, with our own sum over the three lowest branches. HSE06 and PBEsol take part of their force constants from r²SCAN, so the three aren't independent. Scattering by free carriers is left out, and for dopants that give them the measured added resistivity is typically four times r²SCAN's. For other impurities r²SCAN's is typically off by a factor of 1.6, either way. Both missed our pass mark of 1.5. Defects nearly always lower the conductivity, so the tally of signs says little here."], "members": [{"member": "a charge of +1", "note": "It's rough in every method, for a reason that its own record gives. It's at 2b (0.3333, 0.6667, 0.25).", "r²SCAN": 62.4, "HSE06": 64.0, "PBEsol": 64.6}, {"member": "a charge of 0", "note": "It's at 2b (0.3333, 0.6667, 0.25).", "r²SCAN": 60.2, "HSE06": 61.9, "PBEsol": 62.4}], "agreement": {"margin": 1.0, "all methods": {"on_each_member's_sign": {"agree": 2, "disagree": 0}, "on_each_pair's_order": {"agree": 1, "disagree": 0}}, "HSE06 against r²SCAN": {"on_each_member's_sign": {"agree": 2, "disagree": 0}, "on_each_pair's_order": {"agree": 1, "disagree": 0}, "mean_difference": 1.65, "mean_absolute_difference_as_percent_of_the_mean_size": 2.7, "mean_absolute_difference_in_changes_between_members_as_percent_of_their_mean_size": 4.5}, "PBEsol against r²SCAN": {"on_each_member's_sign": {"agree": 2, "disagree": 0}, "on_each_pair's_order": {"agree": 1, "disagree": 0}, "mean_difference": 2.2, "mean_absolute_difference_as_percent_of_the_mean_size": 3.6, "mean_absolute_difference_in_changes_between_members_as_percent_of_their_mean_size": 0.0}}}, {"quantity": "the guest's mean stiffness against being moved alone, as a change in per cent from that of the atom that it replaces", "methods_and_checks": ["Each value is from VASP's force constants in that method, our T-matrix for one defect, and phono3py's Boltzmann equation, with our own sum over the three lowest branches. HSE06 and PBEsol take part of their force constants from r²SCAN, so the three aren't independent. Scattering by free carriers is left out, and for dopants that give them the measured added resistivity is typically four times r²SCAN's. For other impurities r²SCAN's is typically off by a factor of 1.6, either way. Both missed our pass mark of 1.5."], "members": [{"member": "a charge of +1", "note": "It's rough in every method, for a reason that its own record gives. It's at 2b (0.3333, 0.6667, 0.25).", "r²SCAN": -13.0, "HSE06": -12.0, "PBEsol": -11.0}, {"member": "a charge of 0", "note": "It's at 2b (0.3333, 0.6667, 0.25).", "r²SCAN": -21.0, "HSE06": -18.0, "PBEsol": -20.0}], "agreement": {"margin": 2.0, "all methods": {"on_each_member's_sign": {"agree": 2, "disagree": 0}, "on_each_pair's_order": {"agree": 1, "disagree": 0}}, "HSE06 against r²SCAN": {"on_each_member's_sign": {"agree": 2, "disagree": 0}, "on_each_pair's_order": {"agree": 1, "disagree": 0}, "mean_difference": 2.0, "mean_absolute_difference_as_percent_of_the_mean_size": 11.8, "mean_absolute_difference_in_changes_between_members_as_percent_of_their_mean_size": 25.0}, "PBEsol against r²SCAN": {"on_each_member's_sign": {"agree": 2, "disagree": 0}, "on_each_pair's_order": {"agree": 1, "disagree": 0}, "mean_difference": 1.5, "mean_absolute_difference_as_percent_of_the_mean_size": 8.8, "mean_absolute_difference_in_changes_between_members_as_percent_of_their_mean_size": 12.5}}}]}